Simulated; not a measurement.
{"material": "amorphous SiO₂/largely crystalline HfO₂ with an oxide layer of 50% Cs and 50% Hg", "family": "dipole layers between amorphous silica and largely crystalline hafnia", "design": {"dopant": "Hg", "codopant": "Cs", "share": 50}, "added_cations_1e14_per_cm2": {"Cs": 3.63, "Hg": 3.63}, "method": "Learned potentials made this structure. NEP89 quenched the two films, and PET-MAD relaxed them, and then, with every mass set to 25 u, melted the middle of the stack at 5000 K, held it at 3200 K for 4.5 ps, cooled it to 1400 K in 9 ps and then to 100 K, and relaxed it. r²SCAN at 500 eV (PAW, Γ point, dipole correction) then relaxed it for up to 12 steps, towards 0.12 eV/Å. Atoms tagged 0 stayed where the potentials put them, and those tagged 2 moved as one body. The undoped stacks' and crystalline oxides' values were calculated beforehand in the DFT code, with the same PAW files. A threshold shift is the vacuum step of a blank, which is the same stack with a layer of HfO₂, less this stack's.", "check_against_measurements": "This method missed its check: for six elements, differences between mean shifts were 0.32 V off, where 0.25 was allowed and predicting no change gives 0.44. That supports a large change's direction, and not its size. The other quantities are unchecked. No measured shift was compared for Cs. No measured shift was compared for Hg.", "limits": "There is no silicon channel, gate metal or fixed charge, and the layer was put at the interface by hand. The potentials have no explicit long-range electrostatics. PET-MAD's energies favour large dipoles more than r²SCAN's do, so it probably exaggerates differences between layers. The slab's free faces can set its gap. The melt's height is fixed by an assumed volume for each oxide, which the added thickness mostly repeats.", "note": "This is one small glass. Its step scatters from glass to glass by 0.6 to 1.2 V, depending on the layer, so only the mean of many is a prediction. A state's shares are as the DFT code divides it among the atoms, and another division would give other shares.", "zero_of_the_shifts": "The blank only adds HfO₂ to HfO₂, which should shift nothing, yet its vacuum step lies 0.26 ± 0.05 V from that of the stack with no layer, for an unknown cause. So the zero of these shifts is unsure by about that much, and those from the blank were mostly more negative than the measured ones.", "threshold_shift_of_all_cells_V": {"mean": -1.656, "standard_error": 0.107, "cells": 99, "mean_from_the_stack_with_no_layer": -1.392}, "left_out_of_the_mean_because": "the gap was under 0.2 eV", "r2SCAN": {"vacuum_step_hafnia_less_silica_eV": -0.414, "slab_gap_eV": 0.034, "highest_filled_state_shares": {"Si": 0.05, "O": 0.94, "Hf": 0.0, "Hg": 0.0, "Cs": 0.01}, "lowest_empty_state_shares": {"Si": 0.0, "O": 0.87, "Hf": 0.03, "Hg": 0.1, "Cs": 0.0}, "threshold_shift_V": -0.438, "largest_force_left_eV_per_angstrom": 0.12, "dopants": {"Cs": {"effective_coordination_number": 6.22, "oxygen_bond_angstrom": 3.171, "share_of_its_oxygens_on_Si": 0.48, "share_of_its_oxygens_on_Hf": 0.56}, "Hg": {"effective_coordination_number": 1.74, "oxygen_bond_angstrom": 2.069, "share_of_its_oxygens_on_Si": 0.29, "share_of_its_oxygens_on_Hf": 0.71}}, "Si_O_Si_bridges": 46, "oxygens_on_one_Si": 4, "O_O_bonds": 0}, "structure_from_the_learned_potentials": {"cell_angstrom": [10.5, 10.5, 30.0], "elements": "Si O Si O O O O O O Si O O O O Si Si O Si O Si O O O O Si O Si Si O O Si O O Si Si Si O O O Si O Si O O O Si Si Si Si O O O O O O O O O O O Si Si O O Si O O Si O O O O O O O Hf Hf O O Hf O O O Hf O O Hf O Hf O O Hf O Hf O O Hf Hf O O Hf O O Hf O O O O Hf Hf Hf O O O O O Hf O Hf O O O O O O O O Hf Hf O O O Hf Hf Hf O O O O O O Hf Hf O Hg Hg O O Cs O O O Hg Hg O Cs Cs Cs", "tags": "00010100001101010001111001111001111101100101001000011001000111011110001111212111112121212121211111221211212122221112212222211211122122121222122211111111111111", "positions_angstrom": [[9.522, 5.212, 6.587], [1.116, 10.161, 7.797], [8.882, 2.516, 6.58], [2.17, 9.62, 11.872], [2.77, 6.05, 5.754], [8.284, 3.095, 12.539], [8.828, 3.955, 5.803], [6.67, 3.954, 9.153], [2.35, 8.626, 5.872], [1.227, 9.735, 6.208], [0.289, 7.88, 12.582], [9.572, 5.429, 12.636], [7.623, 1.512, 6.313], [4.708, 8.158, 10.368], [9.323, 7.994, 6.526], [3.373, 4.426, 9.324], [2.025, 3.406, 5.492], [4.542, 7.228, 9.037], [2.175, 1.933, 7.542], [3.05, 0.278, 11.16], [8.399, 1.12, 10.806], [0.773, 1.797, 9.73], [2.502, 1.748, 11.68], [5.944, 7.46, 8.219], [6.15, 8.318, 6.839], [4.644, 0.097, 11.238], [9.437, 7.032, 12.219], [10.186, 8.013, 9.629], [2.838, 0.252, 9.553], [8.635, 5.38, 7.954], [1.447, 2.0, 6.085], [6.959, 9.47, 10.507], [6.15, 2.389, 11.102], [5.935, 10.393, 13.864], [9.438, 4.029, 11.856], [1.459, 2.738, 10.892], [1.71, 0.561, 5.364], [4.234, 3.086, 9.559], [4.508, 0.594, 13.934], [3.375, 7.465, 6.322], [9.518, 6.581, 5.744], [7.432, 1.855, 11.9], [7.717, 8.217, 6.419], [4.25, 5.744, 9.646], [3.365, 7.484, 7.948], [2.111, 4.739, 6.468], [1.743, 7.994, 11.732], [8.258, 4.146, 8.93], [6.875, 0.624, 7.479], [3.033, 4.495, 7.764], [9.944, 7.774, 8.033], [6.664, 10.1, 15.275], [0.318, 3.184, 11.945], [5.924, 9.937, 6.931], [8.842, 2.826, 8.178], [9.663, 9.5, 10.074], [4.935, 7.755, 5.867], [0.576, 4.932, 6.966], [10.242, 9.147, 5.838], [1.219, 7.86, 10.136], [8.25, 10.25, 9.933], [5.767, 2.689, 9.565], [5.98, 1.523, 8.471], [9.276, 7.036, 10.581], [5.534, 9.236, 11.266], [9.023, 4.265, 10.327], [8.218, 7.666, 13.029], [1.67, 0.915, 8.695], [10.326, 1.927, 6.208], [8.086, 10.448, 8.324], [2.08, 4.106, 10.265], [2.755, 7.0, 12.345], [1.185, 6.029, 20.915], [8.173, 5.896, 21.011], [1.407, 4.531, 24.631], [0.459, 0.471, 17.125], [8.412, 5.976, 23.101], [1.178, 1.685, 15.661], [8.432, 0.958, 21.04], [9.923, 5.622, 19.984], [5.656, 4.744, 17.682], [1.527, 1.142, 20.918], [6.655, 2.14, 22.625], [9.327, 3.493, 17.873], [1.401, 2.087, 24.568], [10.386, 10.435, 19.112], [3.156, 3.383, 24.207], [3.314, 3.68, 16.6], [6.657, 3.39, 24.212], [2.73, 3.919, 20.099], [4.91, 9.781, 24.628], [3.296, 2.048, 20.469], [10.154, 7.383, 22.61], [2.113, 3.915, 18.146], [5.975, 2.388, 15.869], [8.608, 2.88, 16.161], [7.482, 1.202, 16.558], [7.455, 7.926, 20.495], [6.66, 10.11, 22.814], [8.413, 9.788, 24.625], [6.692, 1.149, 19.949], [3.16, 4.854, 22.816], [9.822, 3.622, 20.168], [6.383, 5.047, 19.469], [10.157, 10.109, 22.804], [0.553, 2.347, 18.268], [3.155, 2.133, 22.62], [8.365, 1.846, 18.62], [4.91, 0.724, 23.105], [10.16, 8.637, 24.194], [1.408, 0.721, 23.093], [10.149, 2.137, 22.614], [3.101, 8.163, 19.896], [3.326, 1.936, 18.489], [6.05, 0.984, 17.995], [8.408, 2.095, 24.577], [4.91, 5.972, 23.104], [9.191, 0.066, 16.313], [3.162, 8.635, 24.198], [6.67, 7.388, 22.619], [3.164, 7.381, 22.615], [3.162, 10.106, 22.807], [4.904, 4.533, 24.636], [4.883, 0.883, 20.957], [9.306, 7.661, 19.563], [1.41, 7.34, 24.563], [4.94, 5.742, 20.909], [3.094, 6.226, 20.219], [4.973, 2.873, 17.511], [8.42, 7.344, 24.576], [6.659, 4.861, 22.822], [6.899, 9.657, 19.856], [8.408, 0.728, 23.099], [1.409, 5.967, 23.097], [10.129, 1.661, 20.277], [4.903, 2.09, 24.581], [6.433, 7.081, 19.154], [4.915, 7.341, 24.574], [8.409, 4.538, 24.632], [10.159, 4.854, 22.811], [2.872, 5.798, 18.336], [6.665, 8.638, 24.204], [10.156, 3.384, 24.203], [1.411, 9.781, 24.618], [1.432, 9.165, 19.554], [2.978, 1.276, 14.994], [5.751, 3.055, 19.624], [0.298, 4.997, 18.066], [10.247, 0.365, 13.411], [5.796, 9.055, 12.866], [1.604, 9.474, 16.91], [7.037, 0.878, 13.086], [8.872, 7.953, 17.553], [8.357, 8.104, 15.083], [8.238, 4.999, 18.591], [4.607, 8.91, 17.581], [6.748, 4.851, 14.718], [2.191, 6.482, 15.183]]}, "structure_after_r2SCAN": {"cell_angstrom": [10.5, 10.5, 30.0], "elements": "Si O Si O O O O O O Si O O O O Si Si O Si O Si O O O O Si O Si Si O O Si O O Si Si Si O O O Si O Si O O O Si Si Si Si O O O O O O O O O O O Si Si O O Si O O Si O O O O O O O Hf Hf O O Hf O O O Hf O O Hf O Hf O O Hf O Hf O O Hf Hf O O Hf O O Hf O O O O Hf Hf Hf O O O O O Hf O Hf O O O O O O O O Hf Hf O O O Hf Hf Hf O O O O O O Hf Hf O Hg Hg O O Cs O O O Hg Hg O Cs Cs Cs", "tags": "00010100001101010001111001111001111101100101001000011001000111011110001111212111112121212121211111221211212122221112212222211211122122121222122211111111111111", "positions_angstrom": [[9.522, 5.212, 6.587], [1.116, 10.161, 7.797], [8.882, 2.516, 6.58], [2.216, 9.579, 11.859], [2.77, 6.05, 5.754], [8.284, 3.032, 12.556], [8.828, 3.955, 5.803], [6.67, 3.954, 9.153], [2.35, 8.626, 5.872], [1.227, 9.735, 6.208], [0.397, 7.748, 12.569], [9.561, 5.382, 12.661], [7.623, 1.512, 6.313], [4.656, 8.184, 10.332], [9.323, 7.994, 6.526], [3.377, 4.421, 9.326], [2.025, 3.406, 5.492], [4.542, 7.228, 9.037], [2.175, 1.933, 7.542], [3.062, 0.266, 11.142], [8.416, 1.092, 10.791], [0.771, 1.787, 9.732], [2.5, 1.721, 11.682], [5.944, 7.46, 8.219], [6.15, 8.318, 6.839], [4.659, 0.102, 11.216], [9.491, 6.981, 12.213], [10.208, 7.99, 9.624], [2.844, 0.249, 9.542], [8.635, 5.38, 7.954], [1.447, 2.0, 6.085], [6.957, 9.451, 10.457], [6.166, 2.344, 11.104], [6.016, 10.212, 13.8], [9.421, 3.985, 11.864], [1.46, 2.72, 10.895], [1.71, 0.561, 5.364], [4.246, 3.089, 9.568], [4.673, 0.568, 13.912], [3.375, 7.465, 6.322], [9.518, 6.581, 5.744], [7.444, 1.79, 11.896], [7.717, 8.217, 6.419], [4.252, 5.744, 9.647], [3.365, 7.484, 7.948], [2.111, 4.739, 6.468], [1.803, 7.958, 11.686], [8.258, 4.146, 8.93], [6.875, 0.624, 7.479], [3.033, 4.495, 7.764], [9.944, 7.774, 8.033], [6.711, 9.686, 15.148], [0.319, 3.164, 11.952], [5.924, 9.937, 6.931], [8.842, 2.826, 8.178], [9.67, 9.466, 10.085], [4.935, 7.755, 5.867], [0.576, 4.932, 6.966], [10.242, 9.147, 5.838], [1.254, 7.851, 10.106], [8.266, 10.228, 9.918], [5.778, 2.682, 9.572], [5.98, 1.523, 8.471], [9.332, 6.99, 10.58], [5.53, 9.23, 11.197], [9.009, 4.244, 10.34], [8.34, 7.731, 13.017], [1.67, 0.915, 8.695], [10.326, 1.927, 6.208], [8.086, 10.448, 8.324], [2.085, 4.088, 10.27], [2.854, 6.965, 12.267], [1.187, 5.123, 20.937], [8.145, 5.019, 21.013], [1.399, 3.623, 24.629], [0.397, -0.302, 17.162], [8.404, 5.068, 23.099], [1.224, 0.706, 15.664], [8.433, 0.077, 21.035], [9.92, 4.808, 20.013], [5.566, 3.977, 17.853], [1.526, 0.259, 20.907], [6.647, 1.232, 22.623], [9.335, 2.711, 17.918], [1.392, 1.18, 24.567], [10.348, 9.61, 19.124], [3.148, 2.476, 24.206], [3.305, 2.832, 16.621], [6.649, 2.482, 24.21], [2.752, 3.078, 20.1], [4.902, 8.874, 24.626], [3.303, 1.173, 20.49], [10.146, 6.475, 22.608], [2.099, 3.074, 18.163], [6.088, 1.797, 16.023], [8.748, 2.094, 16.161], [7.521, 0.496, 16.605], [7.462, 7.101, 20.56], [6.652, 9.202, 22.813], [8.405, 8.88, 24.624], [6.689, 0.286, 19.97], [3.152, 3.946, 22.814], [9.786, 2.789, 20.168], [6.421, 4.198, 19.6], [10.148, 9.202, 22.802], [0.558, 1.524, 18.27], [3.147, 1.225, 22.618], [8.36, 1.039, 18.614], [4.902, -0.183, 23.104], [10.152, 7.729, 24.192], [1.4, -0.186, 23.091], [10.141, 1.229, 22.612], [2.95, 7.26, 19.976], [3.297, 1.1, 18.51], [6.035, 0.181, 18.007], [8.4, 1.187, 24.575], [4.902, 5.065, 23.102], [9.192, -0.71, 16.304], [3.153, 7.728, 24.196], [6.662, 6.48, 22.617], [3.156, 6.474, 22.613], [3.154, 9.198, 22.805], [4.896, 3.626, 24.634], [4.864, -0.02, 20.939], [9.294, 6.798, 19.564], [1.401, 6.432, 24.561], [4.932, 4.861, 20.948], [3.085, 5.263, 20.263], [4.977, 2.085, 17.616], [8.412, 6.436, 24.574], [6.651, 3.953, 22.82], [6.888, 8.798, 19.848], [8.4, -0.179, 23.097], [1.401, 5.06, 23.095], [10.12, 0.84, 20.329], [4.895, 1.183, 24.58], [6.413, 6.236, 19.261], [4.907, 6.433, 24.572], [8.401, 3.631, 24.631], [10.151, 3.947, 22.81], [2.873, 4.993, 18.348], [6.657, 7.73, 24.202], [10.147, 2.476, 24.202], [1.403, 8.874, 24.616], [1.376, 8.301, 19.447], [3.048, 0.721, 14.981], [5.749, 2.204, 19.707], [0.31, 4.187, 18.117], [10.133, 0.166, 13.374], [5.784, 8.941, 12.767], [1.535, 8.585, 17.144], [7.09, 0.753, 13.059], [8.686, 7.037, 17.553], [8.319, 7.598, 15.104], [8.224, 4.211, 18.574], [4.703, 8.06, 17.715], [6.709, 4.285, 15.039], [1.945, 6.066, 15.127]]}, "run_times": ["melt and quench of 2 cells with the learned potential PET-MAD, 64 runs (158 atoms): 2,548 to 8,130 s each on 4 vCPUs (AMD EPYC, Intel Xeon).", "r²SCAN relaxation, 119 runs (158 atoms): 164 to 1,508 s each on 16 vCPUs (AMD EPYC, Intel Xeon).", "HSE06 single point, 3 runs (158 atoms): 474 to 675 s each on 16 vCPUs (AMD EPYC)."]}